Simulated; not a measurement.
{"formula": "W2Rh9Cu", "space_group": "P4/mmm", "property": "electric field gradients and quadrupole couplings", "method": {"name": "r²SCAN", "program": "dft", "known_error": "In our tests on 74 crystals, 83 quadrupole couplings of various elements lay typically 10% from the measured ones, and within 25% four times in five, though small ones can be far off."}, "notes": ["The gradients are for atoms at rest. Vzz is the tensor's principal value of largest size. A coupling is the size of eQVzz/h, for the isotope's tabulated quadrupole moment Q (Stone, IAEA, INDC(NDS)-0833, 2021). A site's number counts its element's sites in the structure's order.", "Spin–orbit coupling is left out, which can move the gradients at and beside W. In our tests it moved some heavy elements' by next to nothing, and Bi's in Bi₂Se₃ by over half.", "We haven't compared a gradient at W with measurement, so the known error doesn't cover it."], "caution": "Some of these results are doubtful; see the notes after them.", "values": {"sites": {"W": {"Vzz_1e21_V_per_m2": 0.31, "asymmetry": 0.0}, "Rh1": {"Vzz_1e21_V_per_m2": null}, "Rh2": {"Vzz_1e21_V_per_m2": -2.01, "asymmetry": 0.08}, "Rh3": {"Vzz_1e21_V_per_m2": -2.19, "asymmetry": 0.0}, "Rh4": {"Vzz_1e21_V_per_m2": 2.11, "asymmetry": 0.88}, "Cu": {"Vzz_1e21_V_per_m2": 1.15, "asymmetry": 0.0, "Vzz_axis": "along c", "isotope": "63Cu", "quadrupole_coupling_size_MHz": 6.11, "highest_NQR_line_MHz": 3.06}}}, "structure": {"cell": {"a": 3.824, "c": 11.369}, "sites": [["W", "2g", 0, 0, 0.3249], ["Rh", "1c", 0.5, 0.5, 0], ["Rh", "2e", 0, 0.5, 0.5], ["Rh", "2h", 0.5, 0.5, 0.3345], ["Rh", "4i", 0, 0.5, 0.1684], ["Cu", "1a", 0, 0, 0]], "relaxed_in": "r²SCAN", "starting_structure": "a calculated one from the Alexandria database"}, "ground_state": {"method": "r²SCAN", "program": "dft", "energy_above_hull_meV_per_atom": 12, "magnetic_order": "none"}, "notes_on_the_results": {"notes": ["In 10²¹ V/m², Vzz comes out as +0.17 (asymmetry 0.00) at Rh1. That isn't given as a value, since it changes much with the k-points.", "At Cu, a coarser mesh of k-points changes the gradient by 19%.", "By Löwdin's projections, Cu's d orbitals hold 9.69 electrons, and dxy + dx²−y² − (dxz + dyz)/2 − dz² is −0.01, with z along the axis of Vzz. These counts move charge from anions to cations, so they compare only between sites with like neighbours, and to about 0.03 electron. A positive imbalance makes Vzz more positive, but uneven p orbitals, which aren't counted, often outweigh it.", "At W, Rh2, Rh3 and Rh4, a coarser mesh of k-points may change the gradient by up to a quarter, or by 0.04 × 10²¹ V/m² where it is small.", "Where the asymmetry is near 1, Vzz's sign and axis say little."]}, "run_times": {"this_property": ["r²SCAN single point with electric field gradients (12 atoms, 1,152 k-points): 26 s on 16 vCPUs (Intel Xeon).", "r²SCAN single point with electric field gradients (12 atoms, 486 k-points): 48 s on 4 vCPUs (Intel Xeon).", "r²SCAN single point (12 atoms, 486 k-points): 62 s on 4 vCPUs (Intel Xeon).", "Together these used 14 vCPU-minutes."]}}